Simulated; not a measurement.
{"material": "amorphous Si₃₈H₂₉C₂₁N₁₂ at 2.510 g/cm³", "family": "covalent amorphous films", "design": {"base": "Si", "second": "H", "second_percent": 29, "third": "N", "third_percent": 12, "fourth": "C", "fourth_percent": 21, "packing": 104}, "nominal_atomic_percent": {"C": 21.0, "H": 29.0, "N": 12.0, "Si": 38.0}, "method": "One cell of this glass, which learned potentials quenched from the melt and DFT then relaxed. One cell's values scatter about the glass's. Springs hindered gas molecules from forming while it was hot, and where there is Si they also hinder any O from bonding to C or H. The density is an input. So fast a quench leaves far more dangling bonds than a real film has, and the composition may really crystallise or unmix. VASP then calculated the cells in r²SCAN+rVV10 at one k-point, without spin. A cell counts as relaxed if no force is over 0.15 eV/Å. A learned potential proposes how the ions follow a strain or a field, and directions in which it slides are pinned. That can leave one cell's modulus a fifth too high. The moduli are Voigt's averages, an upper bound. Neighbours are counted within 0.4 Å of the sum of their covalent radii but not across four-membered rings, and their means are over the atoms other than hydrogen. The mean bond length averages each kind of bond's median, and leaves out bonds to hydrogen. The formation energy is from the elements' crystals and molecules, whose runs had their own cutoff and k-meshes, with no correction. The electrons' responses are plain r²SCAN's. The spectrum is of independent electrons on a finer mesh, with the empty bands raised by HSE06's shift. The index is at 633 nm, from ε∞ in a finite field, with that spectrum's dispersion. A defect's absorption can pull a cell's index below √ε∞.", "check_against_measurements": {"summary": "Against measurements on deposited films, at their measured densities, this method's mean error, and its root-mean-square error in a change, were: Young's modulus 15% high and 31% (9 cases, and 4 with no value); index 31% high and 76% (10 cases, and 7 with no value); dielectric constant κ 4% low and 23% (13 cases, and 1 with no value). Over amorphous materials of all sorts, they were 1% high and 2% for 50 bond lengths, and 1% high and 13% for 53 coordination numbers. The index did no better than predicting no change. No formation energy or thermal conductivity was compared.", "properties": {"Young's modulus": {"bar": "missed, with an error in a change of 31%, against a bar of 22% and 143% for predicting no change", "least_change_taken_as_resolved": "37%"}, "dielectric constant κ": {"bar": "missed, with an error in a change of 23%, against a bar of 15% and 40% for predicting no change", "least_change_taken_as_resolved": "27%"}, "mean bond length": {"bar": "missed, with an error in a change of 2.7% among films, against a bar of 2% and 22% for predicting no change", "least_change_taken_as_resolved": "4%"}, "mean coordination number": {"bar": "missed, with an error in a change of 13% (15% among films), against a bar of 10% and 69% for predicting no change", "least_change_taken_as_resolved": "17%"}}, "failed": {"refractive index": "an error in a change of 76%, against a bar of 3.5% and 18% for predicting no change"}}, "atoms_in_the_cell": {"C": 27, "H": 37, "N": 15, "Si": 48}, "density_g_per_cm3": 2.51, "youngs_modulus_gpa": 181.842, "mean_coordination": 3.822, "mean_bond_length_angstrom": 1.855, "formation_energy_ev_per_atom": -0.187, "pressure_gpa": 1.683, "static_dielectric_constant": 8.292, "refractive_index": 2.422, "bulk_modulus_gpa": 108.911, "shear_modulus_gpa": 74.42, "electronic_dielectric_constant": 5.251, "hse06_gap_between_levels_at_gamma_ev": 1.874, "failures": [], "structure_from_the_learned_potential": {"cubic_cell_side_angstrom": 10.83, "positions_angstrom": {"C": [[6.606, 6.308, 6.137], [9.649, 6.824, 6.287], [3.525, 4.497, 0.209], [6.715, 7.293, 9.243], [8.183, 5.287, 2.369], [0.173, 2.097, 4.252], [5.808, 3.295, 5.414], [8.156, 8.011, 3.884], [2.171, 9.399, 8.353], [2.28, 5.222, 8.509], [4.221, 7.554, 7.462], [5.376, 3.496, 2.549], [3.69, 7.528, 10.485], [10.637, 2.988, 7.515], [8.144, 2.287, 3.419], [2.6, 2.495, 1.84], [1.119, 9.413, 0.667], [2.705, 5.228, 3.181], [1.297, 6.596, 0.829], [5.509, 6.2, 3.639], [3.704, 5.097, 6.08], [10.621, 4.151, 2.147], [8.105, 4.762, 8.05], [8.896, 4.179, 5.196], [8.037, 1.858, 6.74], [2.928, 9.6, 5.7], [3.178, 8.331, 2.757]], "H": [[3.719, 7.255, 4.962], [8.362, 2.465, 9.25], [5.694, 9.674, 2.46], [8.452, 10.252, 7.682], [10.193, 7.972, 10.048], [8.732, 3.75, 0.007], [7.679, 9.819, 1.695], [0.888, 8.88, 4.149], [4.5, 1.259, 6.242], [5.697, 1.134, 10.343], [8.958, 1.364, 6.421], [7.822, 8.786, 6.422], [7.044, 4.497, 8.137], [2.78, 0.15, 10.266], [8.085, 0.801, 10.704], [3.537, 1.995, 10.007], [7.03, 8.312, 8.999], [9.523, 2.225, 10.401], [4.754, 9.612, 9.183], [3.784, 0.006, 1.328], [6.336, 0.902, 1.796], [6.996, 0.058, 4.136], [10.522, 5.036, 9.226], [6.687, 9.799, 10.351], [6.205, 10.539, 6.953], [6.065, 8.258, 0.977], [0.484, 7.122, 8.469], [5.892, 3.275, 10.302], [3.981, 0.479, 7.985], [10.198, 0.322, 6.957], [8.971, 0.319, 5.027], [7.393, 2.769, 0.872], [9.071, 5.934, 10.643], [0.291, 9.443, 6.448], [9.861, 9.443, 5.367], [9.713, 8.877, 8.127], [5.863, 2.057, 8.051]], "N": [[0.432, 0.626, 9.266], [0.93, 4.656, 5.425], [4.597, 0.852, 3.664], [1.575, 7.151, 6.156], [5.598, 8.937, 4.92], [5.141, 5.097, 8.641], [0.288, 1.327, 1.265], [1.124, 3.126, 10.11], [5.956, 5.682, 0.614], [2.996, 2.694, 4.652], [1.933, 0.142, 3.29], [10.79, 6.499, 3.629], [1.755, 1.072, 6.583], [9.522, 7.914, 1.652], [9.913, 10.419, 2.864]], "Si": [[0.305, 6.297, 5.335], [3.824, 4.268, 7.792], [9.479, 0.992, 3.841], [10.822, 7.916, 0.536], [2.677, 2.897, 10.806], [5.695, 10.305, 3.778], [5.742, 6.56, 7.837], [4.718, 2.541, 4.122], [6.78, 2.269, 2.1], [8.734, 9.203, 2.496], [5.613, 7.268, 10.82], [8.317, 5.538, 6.342], [0.061, 1.812, 10.464], [10.563, 3.448, 5.631], [3.76, 6.781, 3.4], [2.515, 8.12, 1.099], [1.551, 10.267, 9.846], [2.281, 9.347, 3.955], [3.73, 8.572, 8.937], [0.544, 10.634, 1.965], [9.933, 7.413, 8.056], [8.914, 8.36, 5.533], [4.284, 8.471, 5.868], [9.262, 4.732, 0.946], [0.331, 1.207, 7.609], [6.522, 7.484, 4.568], [3.333, 0.867, 2.426], [2.791, 6.342, 7.058], [6.294, 5.215, 2.276], [2.603, 5.94, 10.359], [3.645, 4.018, 2.004], [2.54, 4.369, 4.866], [0.976, 5.644, 2.438], [9.044, 3.971, 3.341], [7.59, 2.799, 5.207], [4.998, 2.469, 6.927], [1.545, 8.775, 6.707], [2.891, 10.745, 7.175], [7.326, 0.378, 7.659], [6.896, 0.37, 9.94], [8.798, 3.053, 7.985], [8.318, 6.259, 9.172], [1.763, 1.441, 4.852], [0.753, 2.61, 2.352], [5.211, 4.573, 10.325], [9.186, 6.807, 2.945], [5.405, 5.144, 5.291], [0.761, 4.137, 8.73]]}}, "structure_relaxed_by_dft": {"cubic_cell_side_angstrom": 10.83, "positions_angstrom": {"C": [[6.587, 6.322, 6.119], [9.642, 6.825, 6.287], [3.551, 4.466, 0.194], [6.643, 7.349, 9.171], [8.212, 5.29, 2.37], [0.171, 2.044, 4.315], [5.818, 3.288, 5.414], [8.159, 8.026, 3.894], [2.162, 9.391, 8.361], [2.283, 5.201, 8.512], [4.181, 7.54, 7.433], [5.407, 3.499, 2.538], [3.7, 7.537, 10.471], [10.623, 2.988, 7.534], [8.166, 2.282, 3.405], [2.621, 2.48, 1.845], [1.08, 9.338, 0.675], [2.752, 5.224, 3.197], [1.403, 6.562, 0.883], [5.529, 6.199, 3.625], [3.712, 5.079, 6.076], [10.698, 4.105, 2.291], [8.077, 4.778, 7.998], [8.9, 4.17, 5.186], [8.051, 1.848, 6.741], [2.914, 9.608, 5.714], [3.203, 8.338, 2.775]], "H": [[3.707, 7.235, 4.975], [8.324, 2.504, 9.274], [5.708, 9.678, 2.454], [8.459, 10.232, 7.647], [10.196, 7.802, 10.049], [9.028, 3.918, 0.062], [7.648, 9.903, 1.792], [0.893, 8.898, 4.197], [4.509, 1.258, 6.28], [5.665, 1.122, 10.303], [8.987, 1.371, 6.433], [7.807, 8.74, 6.443], [7.021, 4.467, 8.036], [2.792, 0.077, 10.299], [8.066, 0.818, 10.68], [3.433, 1.961, 9.971], [6.936, 8.37, 8.907], [9.459, 2.159, 10.43], [4.774, 9.607, 9.131], [3.796, 10.821, 1.306], [6.369, 0.945, 1.719], [7.0, 0.055, 4.17], [10.499, 5.117, 9.151], [6.689, 9.798, 10.354], [6.2, 10.543, 6.916], [6.068, 8.289, 0.947], [0.457, 7.109, 8.45], [5.958, 3.278, 10.292], [4.025, 0.424, 8.004], [10.203, 0.319, 6.99], [8.933, 0.282, 5.023], [7.482, 2.88, 0.867], [8.495, 6.028, 10.588], [0.274, 9.442, 6.46], [9.84, 9.469, 5.419], [9.734, 8.872, 8.158], [5.907, 2.082, 8.041]], "N": [[0.458, 0.645, 9.3], [0.929, 4.662, 5.43], [4.62, 0.851, 3.649], [1.564, 7.157, 6.148], [5.585, 8.934, 4.926], [5.142, 5.094, 8.628], [0.319, 1.305, 1.281], [1.056, 3.17, 10.16], [5.945, 5.702, 0.598], [3.002, 2.676, 4.643], [1.944, 0.14, 3.289], [10.8, 6.526, 3.619], [1.771, 1.073, 6.612], [9.49, 7.97, 1.665], [9.93, 10.425, 2.889]], "Si": [[0.29, 6.306, 5.315], [3.826, 4.27, 7.789], [9.483, 0.985, 3.861], [10.777, 7.705, 0.561], [2.636, 2.896, 10.806], [5.702, 10.294, 3.781], [5.704, 6.57, 7.805], [4.731, 2.538, 4.109], [6.83, 2.306, 2.059], [8.728, 9.232, 2.523], [5.612, 7.289, 10.788], [8.306, 5.538, 6.308], [0.022, 1.818, 10.505], [10.562, 3.443, 5.642], [3.782, 6.776, 3.415], [2.522, 8.109, 1.109], [1.532, 10.231, 9.883], [2.29, 9.345, 3.959], [3.736, 8.567, 8.921], [0.543, 10.592, 1.958], [9.891, 7.396, 8.075], [8.91, 8.361, 5.542], [4.262, 8.463, 5.857], [9.558, 4.987, 0.942], [0.341, 1.212, 7.639], [6.526, 7.487, 4.56], [3.344, 0.85, 2.411], [2.77, 6.326, 7.037], [6.348, 5.223, 2.257], [2.63, 5.929, 10.378], [3.675, 4.013, 1.999], [2.542, 4.362, 4.862], [1.001, 5.599, 2.473], [9.074, 3.977, 3.303], [7.615, 2.789, 5.199], [5.012, 2.478, 6.933], [1.528, 8.778, 6.72], [2.903, 10.742, 7.198], [7.333, 0.357, 7.632], [6.878, 0.365, 9.919], [8.773, 3.074, 7.997], [8.204, 6.273, 9.163], [1.772, 1.421, 4.872], [0.78, 2.574, 2.406], [5.246, 4.564, 10.315], [9.178, 6.804, 2.904], [5.413, 5.148, 5.271], [0.726, 4.157, 8.747]]}}, "run_times": ["melt and quenches on learned NEPs in LAMMPS, and an anneal on PET-MAD-S 1.6, 6 runs (123 to 127 atoms): 6,992 to 7,462 s each on 4 vCPUs (AMD EPYC).", "r²SCAN+rVV10 relaxation in VASP, 6 runs (123 to 127 atoms): 202 to 1,159 s each on 16 vCPUs (AMD EPYC, Intel Xeon).", "r²SCAN response to a field in VASP, 4 runs (123 to 127 atoms): 530 to 1,176 s each on 16 vCPUs (AMD EPYC, Intel Xeon).", "r²SCAN+rVV10 force constants in VASP, 3 runs (123 to 127 atoms): 577 to 1,035 s each on 16 vCPUs (AMD EPYC).", "r²SCAN+rVV10 elastic constants in VASP, 6 runs (123 to 127 atoms): 539 to 1,210 s each on 16 vCPUs (AMD EPYC, Intel Xeon).", "HSE06 levels in VASP, 4 runs (123 to 127 atoms): 72 to 136 s each on 16 vCPUs (AMD EPYC, Intel Xeon).", "r²SCAN optical spectrum in VASP, 4 runs (123 to 127 atoms): 389 to 690 s each on 16 vCPUs (AMD EPYC, Intel Xeon).", "r²SCAN+rVV10 force constants in VASP, with no result: 409 s on 16 vCPUs (AMD EPYC)."]}